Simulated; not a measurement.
{"formula": "BaF3", "space_group": "Pmmn", "property": "effective masses", "method": {"name": "r²SCAN without spin–orbit coupling or phonons, as the bare bands' conductivity masses, averaged over each edge's carriers at 300 K", "program": "The DFT code and BoltzTraP2 26.3.1", "known_error": "We have no test on magnets or on bands as narrow as its electrons' and holes', whose masses depend strongly on the functional, and whose real carriers often hop as small polarons."}, "notes": ["A carrier's mass is the harmonic mean over directions.", "The distance to the next band is the least at one k-point, among the states within 0.1 eV of the edge.", "The moments are held in their order, which a real crystal may have lost at 300 K. Another order, even of nearly the same energy, can halve or double a heavy mass.", "Values are capped at 50 mₑ. A heavier mass is only rough, and the interpolation's noise can make it far too light.", "The remaining notes are on the crystal's structure and ground state.", "Where the moments lie on non-metals, the gap in r²SCAN can be far narrower than a hybrid functional's.", "r²SCAN can choose the wrong magnetic order, or give one to a crystal that really has none."], "caution": "Some of these results are doubtful; see the notes after them.", "structure": {"origin_choice": 2, "cell": {"a": 4.476, "b": 4.6, "c": 6.48}, "sites": [["Ba", "2a", 0.25, 0.25, 0.219], ["F", "2b", 0.25, 0.75, 0.0276], ["F", "4e", 0.25, 0.0398, 0.6299]], "relaxed_in": "r²SCAN", "starting_structure": "a calculated one from the Alexandria database"}, "values": {"electron_mass_mₑ": 12, "electron_masses_by_direction_mₑ": {"along b": 4.5, "along a": "over 50", "along c": "over 50"}, "electron_density_of_states_mass_mₑ": 23, "effective_density_of_conduction_states_at_300_K_per_cm3": 2.7e+21, "distance_to_the_next_conduction_band_of_its_spin_eV": 0.0, "hole_mass_mₑ": 4.4, "hole_masses_by_direction_mₑ": {"along b": 3.3, "along c": 3.8, "along a": 9.5}, "hole_density_of_states_mass_mₑ": 4.0, "effective_density_of_valence_states_at_300_K_per_cm3": 2e+20, "distance_to_the_next_valence_band_of_its_spin_eV": 0.09}, "ground_state": {"method": "r²SCAN", "program": "dft", "energy_above_hull_meV_per_atom": 13, "magnetic_order": "antiferromagnetic"}, "notes_on_the_results": {"notes": ["Electrons: 4.48 mₑ along b, 63 along a and 1000 along c, with a harmonic mean of 12.5. Their density-of-states mass, with all bands and valleys, is 22.7 mₑ. At the edge's own wavevector, the next band of its spin lies 0.04 eV higher. Among the states within 0.1 eV of the edge, that vertical distance falls to zero.", "The gap of these bands, 1.88 eV, is well under HSE06's, 3.76, so their edges may be other states than the real ones, or have other shapes.", "The magnetic cell is twice as large as the crystal's primitive cell. That folds the bands, so the next band can be the same one, brought from another wavevector.", "The remaining notes are on the crystal's structure and ground state.", "Learned potentials relaxed some other structures of this formula and put them higher, and DFT didn't calculate them, so one may still be lower."]}, "run_times": {"this_property": ["r²SCAN single point with band energies, 6 runs (16 atoms, 150 k-points, spin-polarised): from 10 s (bands at 1 k-point) to 42 s (bands at 320 k-points) on 16 vCPUs (AMD EPYC), summing to 2.3 min.", "BoltzTraP2, band interpolation and Boltzmann transport (16 atoms, 22 bands, 322 irreducible k-points): 12 s on 4 vCPUs (AMD EPYC).", "Together these used 38 vCPU-minutes."]}}